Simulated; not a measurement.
{"title": "H* + H* → H₂(g), at neighbouring atoms of two dimers in one row (Si–H and Si–H) on H-covered Si₀.₇₅Ge₀.₂₅(001)-2×1", "sort": "recombinative desorption", "process": "epitaxy on Si₀.₇₅Ge₀.₂₅ from the vapour, or its doping, pretreatment or contamination", "equation": "H* + H* → H₂(g)", "surface": "H-covered Si₀.₇₅Ge₀.₂₅(001)-2×1: rows of dimers, eight to a cell. Each dangling bond bears H. The site is neighbouring atoms of two dimers in one row (Si and Si), which each bear H. In the equation, * marks a group on the surface.", "series": [{"series": "recombinative desorption, as the crystal changes (reaction: H* + H* → H₂(g); face: (001)-2×1; cover of the other sites: H; site: neighbouring atoms of two dimers in one row)", "what_changes": "the crystal", "here": "Si₀.₇₅Ge₀.₂₅, at neighbouring atoms of two dimers in one row (Si–H and Si–H)"}, {"series": "recombinative desorption, as the strain changes (reaction: H* + H* → H₂(g); crystal: Si₀.₇₅Ge₀.₂₅; face: (001)-2×1; cover of the other sites: H; at neighbouring atoms of two dimers in one row (Si–H and Si–H))", "what_changes": "the strain", "here": "none"}, {"series": "recombinative desorption, as the site changes (reaction: H* + H* → H₂(g); crystal: Si₀.₇₅Ge₀.₂₅; face: (001)-2×1; cover of the other sites: H)", "what_changes": "the site", "here": "at neighbouring atoms of two dimers in one row (Si–H and Si–H)"}, {"series": "recombinative desorption, as the cover of the other sites changes (reaction: H* + H* → H₂(g); crystal: Si₀.₇₅Ge₀.₂₅; face: (001)-2×1; at neighbouring atoms of two dimers in one row (Si–H and Si–H))", "what_changes": "the cover of the other sites", "here": "H"}, {"series": "recombinative desorption, as the reaction changes (crystal: Si₀.₇₅Ge₀.₂₅; face: (001)-2×1; cover of the other sites: H; site: neighbouring atoms of two dimers in one row)", "what_changes": "the reaction", "here": "H* + H* → H₂(g), at neighbouring atoms of two dimers in one row (Si–H and Si–H)"}], "method": {"slab": "The slab has 7 atomic layers, and was built at the weighted mean of the r²SCAN+rVV10 lattice constants of Si and Ge. Its atoms are in one fixed random arrangement, apart from the site's, and other arrangements would give other values. Its lowest two layers are held, as is the underside's ending of H. The top's reconstruction and cover were chosen, and weren't tested against others. For this record DFT relaxed all but the 64 held atoms of the slab's 160 (Ge₂₈Si₈₄H₄₈), in a periodic cell of 15.53 by 15.53 Å at 90° (2.41 nm²) that is 22.5 Å high.", "dft": "Plane-wave PAW DFT in our DFT code, with a cutoff of 510 eV (around which the plane waves fade out), the single k-point (0.25, 0.25), Gaussian smearing of 0.02 eV and a dipole correction. Each gas is one molecule in a box, at the same cutoff. Structures were converged on r²SCAN+rVV10's own forces, to 0.03 eV/Å unless a doubt says otherwise, by our optimiser, in which a learned potential only chooses the next point. Each energy is then a single point with a search for lower electronic states, magnetic ones included. The values in HSE06-D3(BJ), rev-vdW-DF2, RPBE and ωB97M-V are such single points on r²SCAN+rVV10's structures, and not those methods' own minima or saddles. RPBE has no dispersion term, so can put a state that dispersion binds, as it does a large adsorbed molecule, far too high.", "search": "Paths were searched with the potential PET-MAD (PET-MAD-S 1.6, learned from r²SCAN without spin), with D3(BJ) added. From 1 choice of reacting atoms it relaxed 95 poses with the bonds half made, tried to climb from 1 of them to saddles, and drove the bonds from 10 other starts, and found 11 paths, repeats included. One of the lowest paths was then tried in DFT. Each saddle has a negative curvature in DFT, and was followed down on both sides. A lower path, or another reaction altogether, may exist.", "zero_point_terms": "They are harmonic, from the vibrations of 11 atoms at and around the reacting bonds, with all the others held. Each is for r²SCAN+rVV10's own states, and needn't suit a method whose value is between others."}, "known_errors": ["This sort of step missed our check against measurements. Against 6 measured barriers to the desorption of H₂ from Si, Ge and diamond, and of HCl and HBr from Ge, with zero-point terms added and the lowest of our mechanisms for each, r²SCAN+rVV10 was off by 0.33 eV on average (15% of their mean size), and too high in 4. On the same structures the error was 0.34 eV (15%) in HSE06-D3(BJ), 0.43 eV (19%) in rev-vdW-DF2, 0.49 eV (21%) in RPBE. Of 8 differences over 0.3 eV between those cases, r²SCAN+rVV10 had the right sign in 8, and was off by 0.63 eV (39%) on average. Most of the references rest on desorption peaks with an assumed prefactor, and are uncertain by about 15%. The largest misses, on diamond, are each for one mechanism. ", "In 94 random steps of this kind, a second search with two to four times the tries found a path more than 0.1 eV lower, or one with no barrier, in 6, where barriers averaged 1.0 eV. Six slower ones hadn't ended, and neither search can find a mechanism that wasn't among its routes.", "On our structures, mostly of non-metals, VASP's single points repeated 133 of r²SCAN+rVV10's barriers to 0.008 eV on average (1% of their mean size), and 159 reaction energies to 0.012 eV (1%). A finer k-mesh moved such values by under 0.01 eV on average (under 1%), and by 0.17 eV at most.", "Energies are electronic ones, extrapolated to no smearing, with no zero-point, thermal or entropy terms and no spin–orbit coupling. They hold for this slab and coverage, and the slab's size wasn't varied for this case."], "reacting_bonds": {"site_and_mechanism": "the two groups join and leave", "bonds_to_form": ["H159–H160"], "bonds_to_break": ["Si11–H159", "Si15–H160"]}, "outcome": "One saddle was found on the path.", "values": [{"quantity": "barrier", "definition": "The energy of the saddle less that of the surface before the step.", "eV": {"r²SCAN+rVV10": 2.35, "HSE06-D3(BJ)": 2.32, "rev-vdW-DF2": 2.09, "RPBE": 2.13, "ωB97M-V": 2.84}, "agreement": "The slab's 4 methods with dispersion span 0.75 eV, or 32% of r²SCAN+rVV10's value.", "zero_point_term_to_add_eV": {"r²SCAN+rVV10": -0.1}}, {"quantity": "reverse barrier", "definition": "The energy of the saddle less that of the path's end.", "eV": {"r²SCAN+rVV10": 0.06, "HSE06-D3(BJ)": 0.05, "rev-vdW-DF2": -0.08, "RPBE": 0.0, "ωB97M-V": 0.16}, "agreement": "The slab's 4 methods with dispersion disagree on the sign, and span 0.24 eV.", "zero_point_term_to_add_eV": {"r²SCAN+rVV10": 0.01}}, {"quantity": "largest rise", "definition": "Each method's own largest rise from one state to a later one, between the reactants and the products, among the states that it calculated. In r²SCAN+rVV10 it's from the surface before the step to the saddle.", "eV": {"r²SCAN+rVV10": 2.35, "HSE06-D3(BJ)": 2.35, "rev-vdW-DF2": 2.25, "RPBE": 2.14, "ωB97M-V": 2.84}, "agreement": "The slab's 4 methods with dispersion span 0.59 eV, or 25% of r²SCAN+rVV10's value.", "zero_point_term_to_add_eV": {"r²SCAN+rVV10": -0.1}}, {"quantity": "reaction energy", "definition": "The energy of the products apart less that of the surface before the step. It's negative where the step releases energy. The surface after is the lowest of 3 relaxed forms.", "eV": {"r²SCAN+rVV10": 2.33, "HSE06-D3(BJ)": 2.35, "rev-vdW-DF2": 2.25, "RPBE": 2.1, "ωB97M-V": 2.73}, "agreement": "The slab's 4 methods with dispersion agree on the sign, and span 0.48 eV, or 21% of r²SCAN+rVV10's value. RPBE, without dispersion, has the same sign as r²SCAN+rVV10.", "zero_point_term_to_add_eV": {"r²SCAN+rVV10": -0.16}}, {"quantity": "reaction energy before anything leaves", "definition": "The energy of the path's end less that of the surface before the step.", "eV": {"r²SCAN+rVV10": 2.29, "HSE06-D3(BJ)": 2.27, "rev-vdW-DF2": 2.17, "RPBE": 2.14, "ωB97M-V": 2.69}, "agreement": "The slab's 4 methods with dispersion agree on the sign, and span 0.52 eV, or 23% of r²SCAN+rVV10's value. RPBE, without dispersion, has the same sign as r²SCAN+rVV10.", "zero_point_term_to_add_eV": {"r²SCAN+rVV10": -0.11}}, {"quantity": "desorption energy of what leaves", "definition": "The energy of the products apart less that of the path's end. It includes the surface's relaxation afterwards, and no barrier to it was searched for.", "eV": {"r²SCAN+rVV10": 0.04, "HSE06-D3(BJ)": 0.07, "rev-vdW-DF2": 0.08, "RPBE": -0.03, "ωB97M-V": 0.05}, "agreement": "The slab's 4 methods with dispersion agree on the sign, and span 0.04 eV.", "zero_point_term_to_add_eV": {"r²SCAN+rVV10": -0.04}}], "rate_constants": {"about": "log₁₀ of rates in s⁻¹ over one saddle at one site, by harmonic transition-state theory. Each takes its method's energies, and r²SCAN+rVV10's quantum vibrations of the atoms that the zero-point terms cover, with those under 50 cm⁻¹ raised to that. The spread is that of the methods with dispersion. It isn't the whole error, since tunnelling, other paths, anharmonic motion and the other atoms' entropy are left out. None is given where a barrier is too low for the theory, or from a molecule that the method binds by under 3kT. They haven't been checked against measurements, and aren't rates of growth or etching.", "tables": [{"of": "From the surface before the step over the saddle.", "rates": [{"celsius": 400, "log10_per_second": {"r²SCAN+rVV10": -3.2, "HSE06-D3(BJ)": -3.0, "rev-vdW-DF2": -1.2, "RPBE": -1.6, "ωB97M-V": -6.9}, "spread_in_decades": 5.7}, {"celsius": 600, "log10_per_second": {"r²SCAN+rVV10": 0.8, "HSE06-D3(BJ)": 1.0, "rev-vdW-DF2": 2.3, "RPBE": 2.1, "ωB97M-V": -2.0}, "spread_in_decades": 4.3}, {"celsius": 800, "log10_per_second": {"r²SCAN+rVV10": 3.3, "HSE06-D3(BJ)": 3.5, "rev-vdW-DF2": 4.6, "RPBE": 4.3, "ωB97M-V": 1.0}, "spread_in_decades": 3.6}, {"celsius": 1000, "log10_per_second": {"r²SCAN+rVV10": 5.1, "HSE06-D3(BJ)": 5.2, "rev-vdW-DF2": 6.1, "RPBE": 5.9, "ωB97M-V": 3.1}, "spread_in_decades": 3.0}]}]}, "states": {"about": "All of these are r²SCAN+rVV10's, unless a key names another method. An atom's number is its place in the cell, and a bonded neighbour is any atom within about 1.3 times the sum of the covalent radii, which at a saddle can be a mere contact. Energies count from the surface before the step, with any arriving gas far away. An imaginary wavenumber is from DFT's curvature along a direction that the optimiser's model gave, so its size is a lower limit. Stiff vibrations are the harmonic ones above 1300 cm⁻¹, of the atoms around the reacting bonds alone. Bader's charges are left out where their basins were doubtful, and on a slab with covalent bonds between like atoms, where their signs can mislead. Löwdin's are on another scale, and are too positive by the electrons that their orbitals miss, as their mean shows. Atoms' moments are Hirshfeld's. A slab's gap and edges are those of the whole thin slab at its k-points, surface states and underside included, so they aren't the material's own. Those points omit Γ, so they can overstate even the slab's gap, and serve only to compare states. Where a molecule has no bound empty level, its LUMO is a state of its box. The dipole is the whole cell's, and is positive where its positive end is on top.", "in_order": [{"state": "the surface before the step", "is": "a minimum", "energy_eV": 0.0, "lengths_Å": {"H159–H160": 3.83, "Si11–H159": 1.49, "Si15–H160": 1.49}, "stiff_vibrations_per_cm": [2062, 2154, 2160, 2162], "bonded_neighbours_Å": {"Si11": "H159 1.49, Si27 2.35, Ge23 2.39, Ge12 2.44", "Si15": "H160 1.49, Si27 2.35, Si31 2.36, Si16 2.41", "H159": "Si11 1.49", "H160": "Si15 1.49"}, "loewdin_charges_e": {"Si11": 0.2, "Si15": 0.15, "H159": -0.04, "H160": -0.04, "mean of all atoms": 0.04}, "gap_eV": {"r²SCAN+rVV10": 1.93, "HSE06-D3(BJ)": 2.36}, "band_edges_from_the_vacuum_eV": {"r²SCAN+rVV10": {"highest_filled": -5.28, "lowest_empty": -3.35}, "HSE06-D3(BJ)": {"highest_filled": -5.5, "lowest_empty": -3.14}}, "dipole_e_Å": 0.21}, {"state": "the path's start", "is": "a minimum", "energy_eV": 0.0, "lengths_Å": {"H159–H160": 3.81, "Si11–H159": 1.49, "Si15–H160": 1.49}}, {"state": "the saddle", "is": "a saddle", "energy_eV": 2.35, "lengths_Å": {"H159–H160": 0.8, "Si11–H159": 2.29, "Si15–H160": 2.29}, "angles_deg": {"Si11–H159–H160": 130, "Si15–H160–H159": 130}, "imaginary_wavenumber_per_cm": 325, "stiff_vibrations_per_cm": [2061, 2158, 3191], "bonded_neighbours_Å": {"Si11": "Si27 2.33, Ge23 2.40, Ge12 2.45", "Si15": "Si27 2.33, Si31 2.36, Si16 2.40", "H159": "H160 0.80", "H160": "H159 0.80"}, "loewdin_charges_e": {"Si11": 0.07, "Si15": 0.02, "H159": 0.02, "H160": 0.02, "mean of all atoms": 0.04}, "moments_muB": {"cell": 0.0, "Si15": 0.32, "Si11": -0.32}, "gap_eV": {"r²SCAN+rVV10": 1.24, "HSE06-D3(BJ)": 1.57}, "dipole_e_Å": 0.18}, {"state": "the path's end", "is": "a minimum", "energy_eV": 2.29, "lengths_Å": {"H159–H160": 0.75, "Si11–H159": 2.92, "Si15–H160": 2.96}, "stiff_vibrations_per_cm": [2062, 2158, 4283], "bonded_neighbours_Å": {"Si11": "Si27 2.34, Ge23 2.38, Ge12 2.45", "Si15": "Si27 2.34, Si31 2.34, Si16 2.40", "H159": "H160 0.75", "H160": "H159 0.75"}, "loewdin_charges_e": {"Si11": 0.07, "Si15": 0.01, "H159": 0.03, "H160": 0.03, "mean of all atoms": 0.04}, "moments_muB": {"cell": 0.0, "Si15": 0.53, "Si11": -0.53}, "gap_eV": {"r²SCAN+rVV10": 1.26, "HSE06-D3(BJ)": 1.56}, "dipole_e_Å": 0.19}, {"state": "the surface after the step", "is": "a minimum", "stiff_vibrations_per_cm": [2063, 2159], "bonded_neighbours_Å": {"Si11": "Si27 2.34, Ge23 2.38, Ge12 2.45", "Si15": "Si27 2.34, Si31 2.34, Si16 2.40"}, "loewdin_charges_e": {"Si11": 0.07, "Si15": 0.02, "mean of all atoms": 0.04}, "moments_muB": {"cell": 0.0, "Si15": 0.58, "Si11": -0.58}, "gap_eV": {"r²SCAN+rVV10": 1.25, "HSE06-D3(BJ)": 1.55}, "band_edges_from_the_vacuum_eV": {"r²SCAN+rVV10": {"highest_filled": -5.11, "lowest_empty": -3.86}, "HSE06-D3(BJ)": {"highest_filled": -5.28, "lowest_empty": -3.72}}, "dipole_e_Å": 0.19}, {"state": "the leaving gas", "is": "a molecule of H₂", "lengths_Å": {"H159–H160": 0.74}, "stiff_vibrations_per_cm": [4431], "bonded_neighbours_Å": {"H159": "H160 0.74", "H160": "H159 0.74"}, "loewdin_charges_e": {"H159": 0.04, "H160": 0.04, "mean of all atoms": 0.04}, "homo_lumo_gap_eV": {"r²SCAN+rVV10": 10.91, "HSE06-D3(BJ)": 11.48}}]}, "structures": {"about": "Positions in Å of the reacting groups and the atoms that hold them, with the vacuum along +z. The slab is periodic in its plane, so two bonded atoms may be printed a cell apart. The minima and saddles are r²SCAN+rVV10's.", "the path's start": "Si11 8.51 7.82 15.11; Ge12 10.95 7.78 15.11; Si15 8.51 11.65 15.06; Si16 10.92 11.64 15.07; Ge23 7.88 5.85 13.91; Si27 7.92 9.72 13.86; Si31 7.90 13.57 13.84; H159 7.98 7.85 16.51; H160 7.98 11.66 16.46", "the saddle": "Si11 8.51 7.86 15.10; Ge12 10.96 7.78 15.10; Si15 8.53 11.61 15.00; Si16 10.93 11.64 15.06; Ge23 7.87 5.86 13.93; Si27 7.90 9.71 13.82; Si31 7.89 13.57 13.86; H159 8.26 9.38 16.79; H160 8.26 10.18 16.77", "the path's end": "Si11 8.52 7.80 15.08; Ge12 10.96 7.77 15.11; Si15 8.53 11.67 15.00; Si16 10.93 11.65 15.07; Ge23 7.88 5.84 13.89; Si27 7.89 9.71 13.90; Si31 7.89 13.59 13.83; H159 8.38 9.39 17.52; H160 8.39 10.14 17.54"}, "run_times": ["relaxations with the learned potential PET-MAD and D3(BJ) (160 atoms): 31 s on 8 vCPUs (AMD EPYC).", "search for the step's paths with the learned potential PET-MAD and D3(BJ) (160 atoms): 1,168 s on 16 vCPUs (AMD EPYC).", "r²SCAN+rVV10 relaxation in our DFT code, with the learned potential PET-MAD choosing the steps, 5 runs (158 to 160 atoms): 96 to 574 s each on 16 vCPUs (AMD EPYC).", "r²SCAN+rVV10 single point in our DFT code, with a search for lower electronic states, 9 runs (158 to 160 atoms): 203 to 723 s each on 16 vCPUs (AMD EPYC, Intel Xeon).", "r²SCAN+rVV10 search for saddles and their ends in our DFT code, with the learned potential PET-MAD choosing the steps (160 atoms): 1,385 s on 16 vCPUs (AMD EPYC).", "r²SCAN+rVV10 relaxation of a molecule in our DFT code, with the learned potential PET-MAD choosing the steps (2 atoms): 23 s on 8 vCPUs (AMD EPYC).", "r²SCAN+rVV10 single point of a molecule in our DFT code, with a search for lower electronic states (2 atoms): 26 s on 8 vCPUs (AMD EPYC).", "rev-vdW-DF2 single point of a molecule in our DFT code, with a search for lower electronic states (2 atoms): 31 s on 8 vCPUs (Intel Xeon).", "RPBE single point of a molecule in our DFT code, with a search for lower electronic states (2 atoms): 18 s on 8 vCPUs (Intel Xeon).", "HSE06-D3(BJ) single point of a molecule in our DFT code, with a search for lower electronic states (2 atoms): 31 s on 8 vCPUs (Intel Xeon).", "ωB97M-V single point of a molecule in our DFT code, with a search for lower electronic states (2 atoms): 78 s on 8 vCPUs (Intel Xeon).", "rev-vdW-DF2 single point in our DFT code, with a search for lower electronic states (160 atoms): 78 s on 16 vCPUs (AMD EPYC).", "RPBE single point in our DFT code, with a search for lower electronic states (160 atoms): 109 s on 16 vCPUs (AMD EPYC).", "HSE06-D3(BJ) single point in our DFT code, with a search for lower electronic states (160 atoms): 25 s on one H200.", "ωB97M-V single point in our DFT code, with a search for lower electronic states (160 atoms): 62 s on one H200.", "rev-vdW-DF2 single points on 3 structures in our DFT code, with a search for lower electronic states (160 atoms): 725 s on 16 vCPUs (AMD EPYC).", "RPBE single points on 3 structures in our DFT code, with a search for lower electronic states (160 atoms): 588 s on 16 vCPUs (AMD EPYC).", "HSE06-D3(BJ) single points on 3 structures in our DFT code, with a search for lower electronic states (160 atoms): 70 s on one H200.", "ωB97M-V single points on 3 structures in our DFT code, with a search for lower electronic states (160 atoms): 356 s on one H200.", "r²SCAN+rVV10 force constants by finite differences in our DFT code, 4 runs (158 to 160 atoms): 1,124 to 8,360 s each on 16 vCPUs (AMD EPYC, Intel Xeon).", "r²SCAN+rVV10 force constants by finite differences in our DFT code (2 atoms): 59 s on 8 vCPUs (Intel Xeon)."]}